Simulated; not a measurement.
{"molecule": "Ag(N2)", "what": "How (dinitrogen)silver ionises, takes up an electron and breaks into ions, in the gas", "formula": "AgN2", "ligands": {"N2": "dinitrogen"}, "about": "Each species is calculated as one molecule in vacuum, in its lowest form found. Molecules are chosen to fill series, and some have never been made.", "note": "Ag(N2) has its N2 only loosely held, 3.4 Å from Ag at the nearest, with no true bond.", "series": ["The ions of M(N2), in the gas", "The ions of AgL (L neutral), in the gas", "Ions by the loss of N2 from M(N2), in the gas", "Ions by the loss of L from AgL (L neutral), in the gas"], "method": {"program": "PySCF 2.15.1, with density fitting. Our own code converges most of its orbitals, by direct minimisation, moves the atoms, and does some of its sums in a faster order.", "structures": "Relaxed in ωB97X-D3(BJ) and def2-TZVP (def2-SVP on C and H past 12 atoms), with core potentials beyond Kr, and with diffuse s and p functions for an anion. Differences of its forces gave the harmonic vibrations. Hirshfeld's charges and spins rest on spherical, spin-restricted Hartree–Fock atoms in their ground configurations, with fractional fillings.", "search": "A neutral's shapes, conformers and spins were searched with the learned potential OrbMol-v2, and then with DFT. Each ion was relaxed in its likely spins, first in def2-SVP, from the neutral's structure, from forms that the potential proposed and, with up to 8 atoms, from stretched and bent ones. It's the lowest form that any start reached, even if its bonds changed. Other isomers weren't searched for, and may lie lower.", "energies": "Differences of single points on those structures, with all electrons and scalar relativity (X2C), in x2c-TZVPPall with diffuse s, p and d functions (on H, x2c-TZVPall with a diffuse s). Each electronic state is the lowest found in ωB97X-D3(BJ), and the other methods start from it. Open shells are unrestricted, and so is a singlet where that was found to lower it. The main method is ωB97M-V, whose VV10 term is added after convergence, and B2GP-PLYP is a double hybrid. Each species has the spin that is lowest in ωB97M-V, unless all three other functionals put another lower. PBE0, and r²SCAN more so, tend to spread a hole or an extra electron too widely, which makes such ions too stable. An anion counts only if it holds its electron, in ωB97M-V and at its own structure, since the energy of one that doesn't depends on the basis.", "CCSD(T)": "On BHandHLYP's determinant of the same state, in x2c-QZVPPall with diffuse s to f functions (on H, x2c-TZVPPall with diffuse s and p). The empty orbitals are cut to the natural ones with fillings over about 10⁻⁴, and MP2 adds the rest. The valence is correlated, with the outer core of groups 1 to 12 and the filled d shell of groups 13 and 14. It isn't extrapolated to a complete basis.", "shared_terms": "Every method's value includes the same spin–orbit shift, from two-component X2C with Boettger's screening, in a split-valence basis, with 30% exact and 70% non-collinear Slater exchange, whose spin part is scaled where a transition metal's spin would otherwise change. In tests that scaling itself lowered a state by up to 0.14 eV (2% of an ionisation energy), and which states had it isn't recorded. The shift can also miss much of a degenerate level's lowering, which matters most in small radicals of heavy metals. Adiabatic values and thresholds are for 0 K, with the same unscaled zero-point energies. Vertical ones have none. An affinity is positive where the anion lies below the neutral.", "neutrals_whose_search_was_refined_in_PBE0-D3(BJ)_in_dft": ["N2"]}, "checks_against_measurements": ["On 24 measured vertical ionisation energies of transition metals' compounds (d⁰ and d¹⁰ halides and oxides, metallocenes and two carbonyls), ωB97M-V is off by a mean of 0.22 eV (2.3%), which passes the limit of 5% that was set beforehand, as do its trends. It had no case like this one, so this counts as unchecked.", "On 23 measured adiabatic ionisation energies of transition metals' compounds (small oxides, carbonyls, Cp compounds and three monofluorides), ωB97M-V is off by a mean of 0.22 eV (2.9%), which passes the limit of 5% that was set beforehand, as do its trends. It had no case like this one, so this counts as unchecked.", "On 36 measured adiabatic electron affinities of transition metals' compounds (mostly oxides and carbonyls, with only two halides), ωB97M-V is off by a mean of 0.20 eV (9.8%), which passes the limit of 12% that was set beforehand, as do its trends. It had no case like this one, so this counts as unchecked.", "On 14 measured vertical detachment energies (two thirds of them of metal halides' closed-shell anions), ωB97M-V is off by a mean of 0.13 eV (2.7%), but that is too few to judge. It gave no value for 1 more. Its mean signed error is -2.0%, and its largest is 0.22 eV. Its differences between related molecules are 17% off, and 5 of the 5 that are clearly not zero have the right sign. The other methods' mean errors are PBE0-D3(BJ) 11.1% on 14, r²SCAN-D4 15.0% on 14, B2GP-PLYP-D3(BJ) 5.4% on 14, CCSD(T) 1.2% on 14.", "On 16 measured thresholds of dissociative ionisation (of halomethanes, three hydrides and three carbonyls), ωB97M-V is off by a mean of 0.25 eV (2.1%), which passes the limit of 3% that was set beforehand, as do its trends. It had no case like this one, so this counts as unchecked.", "Vertical affinities and the other thresholds have no check of their own."], "check_of_the_search": "120 of these molecules, of up to 25 atoms, were drawn at random and calculated again from other starts, with twice the search. Of 63 main-group ones, 59 kept their ionisation energies and adiabatic affinity within 0.05 eV (about 0.5% of an ionisation energy), and in 1 a value changed by over 0.2 eV or only one search found the ion. Of 57 with a transition metal, 54 kept their ionisation energies and adiabatic affinity within 0.05 eV (about 0.5% of an ionisation energy), and in none a value changed by over 0.2 eV or only one search found the ion.", "check_in_a_second_code": "Psi4 1.11 repeated ωB97M-V's single points for 56 small molecules drawn at random, from its own first guess and with no search for the electronic state. Of 99 adiabatic ionisation energies and affinities, 88 agree within 0.02 eV (about 0.2% of an ionisation energy, or 1% of an affinity), and 9 differ by over 0.1 eV. In 8 of those Psi4's total energies are the higher, as they would be if it stopped in a higher state. The median difference is 0.3 meV. ", "doubts": ["Some of these results are doubtful; see the notes after them."], "ionisation": {"vertical_ionisation_energy": {"eV": {"ωB97M-V": 7.15, "PBE0-D3(BJ)": 7.52, "r²SCAN-D4": 7.68, "B2GP-PLYP-D3(BJ)": 7.45, "CCSD(T)": 7.44}, "agreement": "They agree on its sign, and span 0.53 eV (7% of ωB97M-V's).", "of_which_eV": {"spin–orbit": 0.0}}, "adiabatic_ionisation_energy": {"the_ion_is": "rearranged", "eV": {"ωB97M-V": 6.7, "PBE0-D3(BJ)": 7.02, "r²SCAN-D4": 7.1, "B2GP-PLYP-D3(BJ)": 6.94, "CCSD(T)": 6.92}, "agreement": "They agree on its sign, and span 0.40 eV (6% of ωB97M-V's).", "of_which_eV": {"zero-point": 0.03, "spin–orbit": 0.0}}, "the_ion's_relaxation_from_the_neutral's_structure_in_ωB97M-V_eV": -0.48, "the_orbital_that_is_emptied_in_ωB97M-V": {"percent_on": {"Ag 5s": 93, "beyond the free atoms' filled and partly filled shells": 6}, "rms_radius_Å": 1.8, "without_that_electron_it_is_a": "singlet"}, "notes": ["Ag(N2)⁺ has 1 new Ag–N contact at a bonding distance (2.29 Å).", "A spectrum is unlikely to show the adiabatic value, since that form is so unlike the neutral, and a barrier may lie between them."]}, "attachment": {"vertical_electron_affinity": {"eV": {"ωB97M-V": 1.06, "PBE0-D3(BJ)": 1.1, "r²SCAN-D4": 1.22, "B2GP-PLYP-D3(BJ)": 1.11, "CCSD(T)": 1.25}, "agreement": "They agree on its sign, and span 0.19 eV (18% of ωB97M-V's).", "of_which_eV": {"spin–orbit": 0.0}}, "adiabatic_electron_affinity": {"eV": {"ωB97M-V": 1.12, "PBE0-D3(BJ)": 1.14, "r²SCAN-D4": 1.23, "B2GP-PLYP-D3(BJ)": 1.16, "CCSD(T)": 1.31}, "agreement": "They agree on its sign, and span 0.19 eV (17% of ωB97M-V's).", "of_which_eV": {"zero-point": 0.0, "spin–orbit": 0.0}}, "anion's_vertical_detachment_energy": {"eV": {"ωB97M-V": 1.12, "PBE0-D3(BJ)": 1.14, "r²SCAN-D4": 1.24, "B2GP-PLYP-D3(BJ)": 1.17, "CCSD(T)": 1.31}, "agreement": "They agree on its sign, and span 0.19 eV (17% of ωB97M-V's).", "of_which_eV": {"spin–orbit": 0.0}}, "the_ion's_relaxation_from_the_neutral's_structure_in_ωB97M-V_eV": -0.06, "the_extra_electron's_orbital_in_the_relaxed_anion_in_ωB97M-V": {"percent_on": {"Ag 5s": 100}, "rms_radius_Å": 2.3, "without_that_electron_it_is_a": "doublet"}}, "breaking": {"a_threshold_is": "The least energy that an electron has to bring, for two parts at rest in their lowest forms. An ion can appear later than that, since no barrier or rate of breaking is calculated, and attachment happens only at the molecule's resonances, which aren't calculated either. A negative threshold means that the step gives out energy. To break a bond into neutrals or an ion pair, an electron usually has to excite the molecule first, which can take several eV more than the energy given. Only the breaks that are listed were calculated, and another, such as one within a ligand or the loss of H2 or HX, may need less.", "breaks": [{"parts": [{"species": "Ag", "name": "silver atom", "spins": {"Ag": "doublet", "Ag⁺": "singlet", "Ag⁻": "singlet"}, "in_ωB97M-V_eV": {"adiabatic ionisation energy": 7.26, "adiabatic electron affinity": 1.09}}, {"species": "N2", "name": "nitrogen", "spins": {"N2": "singlet", "N2⁺": "doublet"}, "in_ωB97M-V_eV": {"adiabatic ionisation energy": 15.95}, "notes": ["No form of N2⁻ was found that holds its electron and lies less than 1 eV above N2, in ωB97X-D3(BJ) and without zero-point energy."]}], "thresholds": [{"bond dissociation energy at 0 K": "Ag(N2) → Ag + N2", "eV": {"ωB97M-V": 0.0, "PBE0-D3(BJ)": 0.02, "r²SCAN-D4": 0.02, "B2GP-PLYP-D3(BJ)": 0.02, "CCSD(T)": 0.01}, "agreement": "They leave its sign open, as one is within 0.05 eV of zero, and span 0.02 eV.", "of_which_eV": {"zero-point": -0.01, "spin–orbit": 0.0}}, {"dissociative ionisation": "e⁻ + Ag(N2) → Ag⁺ + N2 + 2 e⁻", "eV": {"ωB97M-V": 7.26, "PBE0-D3(BJ)": 7.65, "r²SCAN-D4": 7.81, "B2GP-PLYP-D3(BJ)": 7.57, "CCSD(T)": 7.56}, "agreement": "They agree on its sign, and span 0.55 eV (8% of ωB97M-V's).", "of_which_eV": {"zero-point": -0.01, "spin–orbit": 0.0}, "dissociation_energy_of_Ag(N2)⁺_into_these_in_ωB97M-V_eV": 0.56}, {"dissociative ionisation": "e⁻ + Ag(N2) → Ag + N2⁺ + 2 e⁻", "eV": {"ωB97M-V": 15.95, "PBE0-D3(BJ)": 15.75, "r²SCAN-D4": 15.58, "B2GP-PLYP-D3(BJ)": 15.58, "CCSD(T)": 15.55}, "agreement": "They agree on its sign, and span 0.40 eV (3% of ωB97M-V's).", "of_which_eV": {"zero-point": -0.01, "spin–orbit": 0.0}, "dissociation_energy_of_Ag(N2)⁺_into_these_in_ωB97M-V_eV": 9.25}, {"dissociative attachment": "e⁻ + Ag(N2) → Ag⁻ + N2", "eV": {"ωB97M-V": -1.09, "PBE0-D3(BJ)": -1.1, "r²SCAN-D4": -1.2, "B2GP-PLYP-D3(BJ)": -1.13, "CCSD(T)": -1.27}, "agreement": "They agree on its sign, and span 0.18 eV (17% of ωB97M-V's).", "of_which_eV": {"zero-point": -0.01, "spin–orbit": 0.0}, "dissociation_energy_of_Ag(N2)⁻_into_these_in_ωB97M-V_eV": 0.03}, {"ion pair": "e⁻ + Ag(N2) → Ag⁻ + N2⁺ + e⁻", "eV": {"ωB97M-V": 14.87, "PBE0-D3(BJ)": 14.63, "r²SCAN-D4": 14.36, "B2GP-PLYP-D3(BJ)": 14.43, "CCSD(T)": 14.27}, "agreement": "They agree on its sign, and span 0.60 eV (4% of ωB97M-V's).", "of_which_eV": {"zero-point": -0.01, "spin–orbit": 0.0}}]}], "notes": ["In ωB97M-V the lowest dissociative ionisation here is e⁻ + Ag(N2) → Ag⁺ + N2 + 2 e⁻, at 7.26 eV. It's the lowest in the other methods too."]}, "structures": [{"species": "Ag(N2)", "spin": "doublet", "⟨S²⟩_in_ωB97M-V": 0.75, "starts_relaxed": {"by the learned potential": 8, "by DFT": 5}, "in_ωB97X-D3(BJ)": {"parts": [{"part": "Ag", "count": 1, "Hirshfeld_charge_e": 0.0, "Hirshfeld_spin": 0.97}, {"part": "N2", "count": 1, "distances_Å": {"Ag–N": 3.436}, "Hirshfeld_charge_e": 0.0, "Hirshfeld_spin": 0.03}], "zero_point_energy_eV": 0.161, "harmonic_wavenumbers_cm⁻¹": "34 67 2491", "atoms_Å": "Ag 0.000 0.000 0.000; N -2.616 1.366 1.758; N -3.602 0.917 1.629"}}, {"species": "Ag(N2)⁺", "spin": "singlet", "starts_relaxed": {"by the learned potential": 18, "by DFT": 6}, "in_ωB97X-D3(BJ)": {"parts": [{"part": "Ag", "count": 1, "Hirshfeld_charge_e": 0.84}, {"part": "N2", "count": 1, "distances_Å": {"Ag–N": 2.287}, "Hirshfeld_charge_e": 0.16}], "zero_point_energy_eV": 0.188, "harmonic_wavenumbers_cm⁻¹": "163 164 190 2512", "atoms_Å": "Ag 0.000 0.000 0.000; N 2.284 0.023 0.100; N 3.372 0.034 0.147"}}, {"species": "Ag(N2)⁻", "spin": "singlet", "spins_relaxed": ["singlet", "triplet"], "starts_relaxed": {"by the learned potential": 28, "by DFT": 8}, "in_ωB97X-D3(BJ)": {"parts": [{"part": "Ag", "count": 1, "Hirshfeld_charge_e": -0.96}, {"part": "N2", "count": 1, "distances_Å": {"Ag–N": 4.544}, "Hirshfeld_charge_e": -0.04}], "zero_point_energy_eV": 0.16, "harmonic_wavenumbers_cm⁻¹": "23 62 2495", "atoms_Å": "Ag 0.000 0.000 0.000; N -0.370 -2.374 -3.857; N -1.435 -2.163 -3.752"}}], "notes_on_the_results": {"doubts": ["ωB97M-V is 0.60 eV from CCSD(T) for e⁻ + Ag(N2) → Ag⁻ + N2⁺ + e⁻ (and over 0.35 eV for 1 more threshold), so the main value is unsure."]}, "run_times": ["search over shapes, conformers and spins, with the learned potential OrbMol-v2 (3 atoms): 14 s on 4 vCPUs (AMD EPYC).", "ωB97X-D3(BJ) relaxations of a neutral species, with its vibrations, and its single points in four functionals and with spin–orbit coupling, and its ions at that structure, its Hartree–Fock orbitals and its dipole in small fields, in PySCF, 3 runs (1 to 3 atoms): 27 to 208 s each on 4 vCPUs (AMD EPYC).", "CCSD(T) in a quadruple-zeta basis, in PySCF, 6 runs (3 atoms): 38 to 219 s each on 8 vCPUs (AMD EPYC).", "search over the ions' shapes, conformers and spins, with the learned potential OrbMol-v2 (3 atoms): 29 s on 4 vCPUs (AMD EPYC).", "ωB97X-D3(BJ) relaxations of a cation, with its vibrations, and its single points in four functionals and with spin–orbit coupling, in PySCF, 3 runs (1 to 3 atoms): 18 to 91 s each on 4 vCPUs (AMD EPYC).", "ωB97X-D3(BJ) relaxations of an anion, with its vibrations, and its single points in four functionals and with spin–orbit coupling, in PySCF, 2 runs (1 to 3 atoms): 31 to 142 s each on 4 vCPUs (AMD EPYC).", "CCSD(T) in a quadruple-zeta basis, in PySCF, 5 runs (1 to 2 atoms): 10 to 39 s each on 4 vCPUs (AMD EPYC).", "ωB97X-D3(BJ) relaxations of an anion, in PySCF (2 atoms): 14 s on 4 vCPUs (AMD EPYC)."]}